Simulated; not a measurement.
{"formula": "ZnSe", "space_group": "F-43m", "property": "a dopant's or impurity's charge states, levels and formation energy", "of": {"defect": "interstitial Mo"}, "series": ["Guests between the atoms in ZnSe (F-43m)", "Mo between the atoms in different crystals"], "results": {"r²SCAN": {"method": {"name": "r²SCAN supercell at one k-point, searched from several starting structures in PBEsol, corrected for its size, and set against HSE06's band edges, with the energies of the states that are stable or nearly so from a larger supercell of 128 atoms", "program": "VASP 6.6.1 for the supercells and the alignment of the band edges, and our DFT code for the host's permittivities, gap in HSE06 and competing phases, with our own scripts for the search, the relaxations and the size correction", "known_error": "As it's run here, against 10 measured levels of interstitials (all in Si or Ge), this method was 0.08 eV off on average, or 7% of the gap (18% at worst), where guessing mid-gap is 27% off. Any that it didn't find in the gap (2) count as at its edge. That passed our mark. As it's run here, against 33 measured levels of 4d and 5d metals on a site (21 in Si or Ge), this method was 0.18 eV off on average, or 14% of the gap (35% at worst), and mostly too high, where guessing mid-gap is 26% off. Any that it didn't find in the gap (5) count as at its edge. That passed our mark. The tests of the method as it's run here weren't blind: the calculation, and our rules for which values count, were refined after results on those cases had been seen, though nothing was fitted to them. Formation energies were checked only for 8 interstitial 3d metals in Si, and were 0.43 eV (16%) from measured ones on average, and mostly too low.", "formation_energies": "They are VASP's, all lowered by 0.07 eV, which is our DFT code's difference from it on single points at a charge of +2, each with its own elements. That is because VASP's PAW files here are lighter."}, "values": {"host_band_gap_in_HSE06_eV": 2.42, "stable_charges": [3, 2, 1, 0], "further_charges_may_be_stable": true, "transition_levels": [{"charges": "+3/+2", "above_valence_band_eV": 0.62, "below_conduction_band_eV": 1.8}, {"charges": "+2/+1", "above_valence_band_eV": 1.31, "below_conduction_band_eV": 1.11}, {"charges": "+1/0", "above_valence_band_eV": 2.06, "below_conduction_band_eV": 0.36}], "formation_energy_with_fermi_level_at_valence_band_top_eV": {"+3": 0.85, "+2": 1.47, "+1": 2.78, "0": 4.84}, "formation_energy_with_fermi_level_in_mid_gap_eV": 3.89, "growth_for_these_energies": {"favours_the_defect": "most", "chemical_potentials_from_elements_at_0_K_eV": {"Mo": 0.0}, "in_equilibrium_with": ["elemental Mo"]}, "unpaired_electrons": {"+3": 3, "+2": 2, "+1": 1, "0": 0}, "capture_of_a_carrier": {"charge_before": 1, "captures": "hole", "zero_phonon_line_eV": 1.31, "relaxation_energy_eV": 0.3, "mean_phonon_energy_meV": 23, "huang_rhys_factor": 13.0, "classical_barrier_to_nonradiative_capture_eV": 0.86, "emission_peak_if_radiative_eV": 1.01, "emission_width_at_300_K_eV": 0.3}}, "bader_charges": {"method": "Bader's partition of r²SCAN's density in our DFT code, on VASP's structures and spins, in units of e. They are usually much smaller than formal charges.", "by_the_cell's_charge": {"+3": {"guest": 1.15, "nearest_neighbours": [{"element": "Zn", "count": 4, "mean_charge": 0.81, "in_the_perfect_crystal": 0.84}, {"element": "Se", "count": 6, "mean_charge": -0.8, "in_the_perfect_crystal": -0.84}]}, "+2": {"guest": 0.91, "nearest_neighbours": [{"element": "Zn", "count": 4, "mean_charge": 0.8, "in_the_perfect_crystal": 0.84}, {"element": "Se", "count": 6, "mean_charge": -0.83, "in_the_perfect_crystal": -0.84}]}, "+1": {"guest": 0.67, "nearest_neighbours": [{"element": "Zn", "count": 4, "mean_charge": 0.77, "in_the_perfect_crystal": 0.84}, {"element": "Se", "count": 6, "mean_charge": -0.84, "in_the_perfect_crystal": -0.84}]}, "0": {"guest": 0.45, "nearest_neighbours": [{"element": "Zn", "count": 4, "mean_charge": 0.74, "in_the_perfect_crystal": 0.84}, {"element": "Se", "count": 6, "mean_charge": -0.86, "in_the_perfect_crystal": -0.84}]}}}, "second_code": {"method": "Our DFT code repeated the stable states in r²SCAN as single points on VASP's structures and spins, with its own PAW files and its own energies of the elements. It then searched each for a lower electronic state, with the spin free and the atoms held. The structures, the band edges, any change in a larger supercell and any hydrogen-like estimate are taken from the first calculation, so those aren't checked.", "levels_above_valence_band": {"(+3/+2)": {"VASP_eV": 0.62, "dft_eV": 0.64, "difference_as_percent_of_the_gap": 0.8}, "(+2/+1)": {"VASP_eV": 1.31, "dft_eV": 1.33, "difference_as_percent_of_the_gap": 0.7}, "(+1/0)": {"VASP_eV": 2.06, "dft_eV": 2.08, "difference_as_percent_of_the_gap": 0.9}}, "formation_energy_from_the_elements_in_mid_gap": {"VASP_eV": 3.96, "dft_eV": 3.89, "difference_as_percent": -1.9}, "search_by_charge": {"+3": "It found no state more than 0.05 eV lower.", "+2": "It found no state more than 0.05 eV lower.", "+1": "It found no state more than 0.05 eV lower.", "0": "It found no state more than 0.05 eV lower."}}, "g0w0": {"method": "Our DFT code ran G₀W₀ from r²SCAN, without spin–orbit coupling, on the host's own cell, with a k-mesh of 4×4×4, and on the defect's closed shells, with the supercell's 54 sites and one k-point. A closed shell's quasiparticle gives the level with the atoms held, and our own code corrects that for the cell's size, taking its charge as a point. VASP's energy of the relaxation that follows is added where an electron leaves, and subtracted where one arrives. A level that takes several electrons at once is the mean of its steps. These levels weren't converged in the cell's size or checked against measurements, and a d or f level can depend strongly on the functional from which G₀W₀ starts.", "host's_gap_eV": 2.77, "levels": {"(+1/0)": {"r²SCAN's_level_as_percent_of_HSE06's_gap": 85, "G₀W₀'s_level_above_its_valence_band_eV": 2.32, "as_percent_of_its_gap": 84, "steps": [{"from_charge": 0, "to_charge": 1, "G₀W₀'s_level_with_the_atoms_held_eV": 2.04, "r²SCAN's_relaxation_energy_eV": 0.28}]}}}}, "HSE06": {"method": {"name": "HSE06 supercell at one k-point, with the atoms relaxed from where r²SCAN left them after a search in PBEsol, and corrected for its size, with r²SCAN's changes of energy in a larger supercell of 128 atoms", "program": "Our DFT code, after the semilocal runs in VASP 6.6.1, with our own scripts for the search, the relaxations and the size correction", "known_error": "As it's run here, against 9 measured levels of interstitials (all in Si or Ge), this method was 0.13 eV off on average, or 12% of the gap (28% at worst), where guessing mid-gap is 26% off. Any that it didn't find in the gap (2) count as at its edge. That missed our pass mark, since it lacked over a fifth of the levels. It gave no value for 1 more. As it's run here, against 33 measured levels of 4d and 5d metals on a site (21 in Si or Ge), this method was 0.12 eV off on average, or 10% of the gap (32% at worst), and mostly too high, where guessing mid-gap is 26% off. Any that it didn't find in the gap (6) count as at its edge. That passed our mark. The tests of the method as it's run here weren't blind: the calculation, and our rules for which values count, were refined after results on those cases had been seen, though nothing was fitted to them."}, "values": {"host_band_gap_eV": 2.42, "stable_charges": [3, 2, 1, 0], "further_charges_may_be_stable": true, "transition_levels": [{"charges": "+3/+2", "above_valence_band_eV": 0.57, "below_conduction_band_eV": 1.85}, {"charges": "+2/+1", "above_valence_band_eV": 1.36, "below_conduction_band_eV": 1.06}, {"charges": "+1/0", "above_valence_band_eV": 2.17, "below_conduction_band_eV": 0.25}], "capture_of_a_carrier": {"charge_before": 1, "captures": "hole", "zero_phonon_line_eV": 1.36, "relaxation_energy_eV": 0.29, "mean_phonon_energy_meV": 24, "huang_rhys_factor": 11.9, "classical_barrier_to_nonradiative_capture_eV": 1.0, "emission_peak_if_radiative_eV": 1.07, "emission_width_at_300_K_eV": 0.3}}}, "DD-RSH-CAM": {"method": {"name": "DD-RSH-CAM supercell at one k-point, with the atoms relaxed from where r²SCAN left them after a search in PBEsol, and corrected for its size, with r²SCAN's changes of energy in a larger supercell of 128 atoms", "program": "Our DFT code, after the semilocal runs in VASP 6.6.1, with our own scripts for the search, the relaxations and the size correction", "known_error": "As it's run here, against 9 measured levels of interstitials (all in Si or Ge), this method was 0.23 eV off on average, or 20% of the gap (54% at worst), and mostly too high, where guessing mid-gap is 26% off. Any that it didn't find in the gap (2) count as at its edge. That missed our pass mark, since it lacked over a fifth of the levels. It gave no value for 1 more. As it's run here, against 31 measured levels of 4d and 5d metals on a site (21 in Si or Ge), this method was 0.17 eV off on average, or 13% of the gap (32% at worst), and mostly too high, where guessing mid-gap is 25% off. Any that it didn't find in the gap (6) count as at its edge. That passed our mark. It gave no value for 2 more. The tests of the method as it's run here weren't blind: the calculation, and our rules for which values count, were refined after results on those cases had been seen, though nothing was fitted to them."}, "values": {"host_band_gap_eV": 3.08, "stable_charges": [3, 2, 1, 0], "further_charges_may_be_stable": true, "transition_levels": [{"charges": "+3/+2", "above_valence_band_eV": 0.91, "below_conduction_band_eV": 2.17}, {"charges": "+2/+1", "above_valence_band_eV": 1.73, "below_conduction_band_eV": 1.35}, {"charges": "+1/0", "above_valence_band_eV": 2.58, "below_conduction_band_eV": 0.5}], "capture_of_a_carrier": {"charge_before": 1, "captures": "hole", "zero_phonon_line_eV": 1.73, "relaxation_energy_eV": 0.29, "mean_phonon_energy_meV": 25, "huang_rhys_factor": 11.9, "classical_barrier_to_nonradiative_capture_eV": 1.75, "emission_peak_if_radiative_eV": 1.44, "emission_width_at_300_K_eV": 0.3}}}}, "agreement": "The functionals r²SCAN, HSE06 and DD-RSH-CAM agree that this defect can turn positive (a donor level), and that it is stable at a charge of +3, +2, +1 and 0. A level counts here however deep it is, and needn't dope the crystal. Further charges may be stable in each. Of the levels that can be compared, (+3/+2) differs most: r²SCAN, HSE06 and DD-RSH-CAM put it 26%, 24% and 30% of the way up their gaps, and differ by 6% of the gap. These results aren't independent: the hybrids start from r²SCAN's structures and spins, or from each other's, and try no other charge, and r²SCAN takes HSE06's band edges.", "formation_energy_from_the_elements_in_mid_gap": {"about": "The guest comes from its element at 0 K, and any atom that it replaces returns to its own, so no compound limits their chemical potentials. The Fermi level is in the middle of HSE06's gap, and each method has its own lowest charge there. The elements have r²SCAN's structures and magnetic orders in each method, but for weak moments and moves worth under 0.05 eV, and any change that r²SCAN found in a larger supercell is added in each. Unless it's noted otherwise, the r²SCAN and rev-vdW-DF2 values are VASP's, shifted by our DFT code's difference from it on single points in r²SCAN. The HSE06 value comes from the same code and supercells as its levels, with no dispersion forces. The rev-vdW-DF2 value comes from single points in VASP on r²SCAN's structures and spins, at each charge within 0.5 eV of the lowest in r²SCAN. HSE06's and rev-vdW-DF2's formation energies haven't been checked against measurements. HSE06's value rests on elemental Mo, and a hybrid is poorly suited to a metal with partly filled d bands.", "r²SCAN": {"program": "VASP, shifted towards our DFT code", "charge": 2, "energy_eV": 3.89}, "HSE06": {"program": "our DFT code", "charge": 2, "energy_eV": 3.69, "by_charge_with_fermi_level_at_valence_band_top_eV": {"+3": 0.69, "+2": 1.27, "+1": 2.62, "0": 4.79}}, "rev-vdW-DF2": {"program": "VASP, shifted towards our DFT code", "charge": 2, "energy_eV": 4.09}, "agreement": {"on_the_sign": "they agree", "spread_eV": 0.4, "spread_as_percent_of_the_mean_size": 10}}, "explaining_quantities": {"about": "These are for the first supercell, and the charges that came out stable, except those whose energy is only an estimate. Each functional relaxes from the last one's structure, and stops once it's predicted to gain under 8 meV more (16 in r²SCAN, after its first step), so distances may be a few hundredths of an Å off its own minimum, or still the last one's. One k-point can split bonds that should be equal, by as much as 6% for a soft centre in a narrow gap, and so a splitting of that size doesn't show a real distortion. A guest's move off its site may be false too. Orbitals are Kohn–Sham ones at the supercell's one k-point, which misses the band edges, and count from that functional's own valence-band top with no correction for the cell's charge, so they aren't transition levels. The nearest atoms needn't all be bonded.", "host_band_edges_on_r²SCAN's_structure_with_the_mean_potentials_aligned": {"r²SCAN": {"valence_band_top_eV": 0.0, "conduction_band_bottom_eV": 1.86}, "HSE06": {"valence_band_top_eV": -0.34, "conduction_band_bottom_eV": 2.08}}, "host_static_permittivity_in_r²SCAN_principal_values": [9.5, 9.5, 9.5], "r²SCAN": {"moments_and_shares": "within VASP's atomic spheres", "by_charge": {"+3": {"nearest_atoms_Å": {"Zn": [2.75, 2.75, 2.75, 2.75], "Se": [2.76, 2.76, 2.76, 2.76, 2.76, 2.77]}, "largest_move_of_a_host_atom_Å": 0.3, "the_cell's_moment_μB": 3, "moment_on_the_guest_μB": 2.4, "highest_filled_orbital": {"eV": -0.22, "percent_on_the_guest": 0}, "lowest_empty_orbital": {"eV": 1.26, "percent_on_the_guest": 75}}, "+2": {"nearest_atoms_Å": {"Zn": [2.61, 2.71, 2.75, 2.76], "Se": [2.77, 2.77, 2.78, 2.79, 2.81, 2.86]}, "largest_move_of_a_host_atom_Å": 0.3, "the_cell's_moment_μB": 2, "moment_on_the_guest_μB": 1.61, "highest_filled_orbital": {"eV": 0.89, "percent_on_the_guest": 71}, "lowest_empty_orbital": {"eV": 1.62, "percent_on_the_guest": 73}}, "+1": {"nearest_atoms_Å": {"Zn": [2.57, 2.58, 2.74, 2.74], "Se": [2.77, 2.83, 2.84, 2.84, 2.84, 2.87]}, "largest_move_of_a_host_atom_Å": 0.28, "the_cell's_moment_μB": 1, "moment_on_the_guest_μB": 0.82, "highest_filled_orbital": {"eV": 1.31, "percent_on_the_guest": 71}, "lowest_empty_orbital": {"eV": 2.1, "percent_on_the_guest": 74}}, "0": {"nearest_atoms_Å": {"Zn": [2.57, 2.58, 2.62, 2.62], "Se": [2.85, 2.86, 2.86, 2.86, 2.87, 2.88]}, "largest_move_of_a_host_atom_Å": 0.16, "the_cell's_moment_μB": 0, "highest_filled_orbital": {"eV": 1.7, "percent_on_the_guest": 71}, "lowest_empty_orbital": {"eV": 2.9, "percent_on_the_guest": 5}}}}, "HSE06": {"moments_and_shares": "Hirshfeld's and Voronoi's, in our DFT code", "by_charge": {"+3": {"nearest_atoms_Å": {"Se": [2.73, 2.73, 2.73, 2.73, 2.74, 2.74], "Zn": [2.76, 2.76, 2.77, 2.77]}, "largest_move_of_a_host_atom_Å": 0.31, "the_cell's_moment_μB": 3, "moment_on_the_guest_μB": 2.38, "highest_filled_orbital": {"eV": -0.26, "percent_on_the_guest": 0}, "lowest_empty_orbital": {"eV": 1.94, "percent_on_the_guest": 58}}, "+2": {"nearest_atoms_Å": {"Zn": [2.62, 2.73, 2.76, 2.77], "Se": [2.75, 2.75, 2.75, 2.76, 2.77, 2.82]}, "largest_move_of_a_host_atom_Å": 0.31, "the_cell's_moment_μB": 2, "moment_on_the_guest_μB": 1.59, "highest_filled_orbital": {"eV": 0.75, "percent_on_the_guest": 58}, "lowest_empty_orbital": {"eV": 2.41, "percent_on_the_guest": 56}}, "+1": {"nearest_atoms_Å": {"Zn": [2.59, 2.59, 2.75, 2.75], "Se": [2.75, 2.81, 2.81, 2.81, 2.81, 2.83]}, "largest_move_of_a_host_atom_Å": 0.28, "the_cell's_moment_μB": 1, "moment_on_the_guest_μB": 0.8, "highest_filled_orbital": {"eV": 1.28, "percent_on_the_guest": 58}, "lowest_empty_orbital": {"eV": 2.93, "percent_on_the_guest": 55}}, "0": {"nearest_atoms_Å": {"Zn": [2.58, 2.59, 2.63, 2.63], "Se": [2.83, 2.83, 2.83, 2.84, 2.84, 2.85]}, "largest_move_of_a_host_atom_Å": 0.17, "the_cell's_moment_μB": 0, "highest_filled_orbital": {"eV": 1.75, "percent_on_the_guest": 58}, "lowest_empty_orbital": {"eV": 3.52, "percent_on_the_guest": 2}}}}, "DD-RSH-CAM": {"moments_and_shares": "Hirshfeld's and Voronoi's, in our DFT code", "by_charge": {"+3": {"nearest_atoms_Å": {"Se": [2.72, 2.72, 2.72, 2.72, 2.72, 2.72], "Zn": [2.78, 2.78, 2.79, 2.79]}, "largest_move_of_a_host_atom_Å": 0.33, "the_cell's_moment_μB": 3, "moment_on_the_guest_μB": 2.46, "highest_filled_orbital": {"eV": -0.27, "percent_on_the_guest": 0}, "lowest_empty_orbital": {"eV": 2.58, "percent_on_the_guest": 56}}, "+2": {"nearest_atoms_Å": {"Zn": [2.64, 2.75, 2.77, 2.78], "Se": [2.74, 2.74, 2.74, 2.75, 2.76, 2.8]}, "largest_move_of_a_host_atom_Å": 0.32, "the_cell's_moment_μB": 2, "moment_on_the_guest_μB": 1.63, "highest_filled_orbital": {"eV": 0.77, "percent_on_the_guest": 59}, "lowest_empty_orbital": {"eV": 3.05, "percent_on_the_guest": 54}}, "+1": {"nearest_atoms_Å": {"Zn": [2.6, 2.61, 2.75, 2.75], "Se": [2.73, 2.79, 2.79, 2.79, 2.8, 2.82]}, "largest_move_of_a_host_atom_Å": 0.29, "the_cell's_moment_μB": 1, "moment_on_the_guest_μB": 0.82, "highest_filled_orbital": {"eV": 1.33, "percent_on_the_guest": 59}, "lowest_empty_orbital": {"eV": 3.6, "percent_on_the_guest": 51}}, "0": {"nearest_atoms_Å": {"Zn": [2.59, 2.6, 2.63, 2.63], "Se": [2.81, 2.82, 2.82, 2.82, 2.82, 2.83]}, "largest_move_of_a_host_atom_Å": 0.17, "the_cell's_moment_μB": 0, "highest_filled_orbital": {"eV": 1.83, "percent_on_the_guest": 59}, "lowest_empty_orbital": {"eV": 4.17, "percent_on_the_guest": 2}}}}}, "structure": {"host": {"relaxed_in": "r²SCAN", "relaxed_by": "our DFT code", "cell": {"a": 5.667}, "sites": [["Zn", "4a", 0, 0, 0], ["Se", "4c", 0.25, 0.25, 0.25]], "starting_structure": "a measured one from the Crystallography Open Database"}, "defect_in_r²SCAN": {"supercell_vectors_Å": [[-8.5, 0.0, 8.5], [0.0, 8.5, 8.5], [-8.5, 8.5, 0.0]], "the_16_nearest_atoms_from_the_guest_by_charge_Å": {"+3": [["Zn", -1.59, -1.59, 1.59], ["Zn", 1.59, 1.59, 1.59], ["Zn", -1.59, 1.59, -1.58], ["Zn", 1.59, -1.59, -1.59], ["Se", 0.01, 2.76, 0.0], ["Se", 0.01, -0.01, -2.76], ["Se", 2.76, -0.01, -0.01], ["Se", -2.76, -0.01, 0.01], ["Se", -0.01, -0.01, 2.76], ["Se", 0.0, -2.77, 0.0], ["Zn", 4.27, -1.46, 1.46], ["Zn", 1.46, -4.27, 1.46], ["Zn", 1.46, -1.46, 4.27], ["Zn", -1.46, -1.46, -4.27], ["Zn", -4.28, -1.46, -1.46], ["Zn", -1.46, -4.27, -1.46]], "+2": [["Zn", -1.49, 1.55, -1.47], ["Zn", 1.55, 1.6, 1.54], ["Zn", -1.59, -1.58, 1.59], ["Zn", 1.6, -1.59, -1.59], ["Se", 0.01, -2.77, 0.01], ["Se", 0.0, -0.03, 2.77], ["Se", 2.78, -0.03, -0.01], ["Se", 0.06, -0.05, -2.79], ["Se", -2.8, -0.05, 0.06], ["Se", 0.04, 2.86, 0.04], ["Zn", -1.43, -4.26, -1.43], ["Zn", -1.43, -1.46, -4.25], ["Zn", -4.25, -1.46, -1.43], ["Zn", 1.45, -4.25, 1.45], ["Zn", 1.47, 1.45, -4.25], ["Zn", 1.45, -1.45, 4.26]], "+1": [["Zn", -1.49, 1.48, -1.48], ["Zn", 1.5, 1.49, 1.49], ["Zn", 1.6, -1.55, -1.59], ["Zn", -1.6, -1.55, 1.6], ["Se", 0.0, -2.77, 0.0], ["Se", 0.06, -0.07, -2.83], ["Se", -2.83, -0.07, 0.06], ["Se", -0.06, -0.07, 2.83], ["Se", 2.84, -0.07, -0.06], ["Se", 0.01, 2.87, 0.01], ["Zn", -1.43, -4.24, -1.43], ["Zn", 1.43, -4.24, 1.43], ["Zn", -1.42, -1.46, -4.25], ["Zn", -4.25, -1.46, -1.42], ["Zn", 1.42, -1.45, 4.25], ["Zn", -1.46, 1.4, 4.26]], "0": [["Zn", -1.49, 1.48, -1.48], ["Zn", 1.49, 1.48, 1.49], ["Zn", -1.5, -1.52, 1.51], ["Zn", 1.51, -1.52, -1.51], ["Se", 0.01, 2.85, 0.01], ["Se", -2.86, -0.03, 0.03], ["Se", 0.03, -0.03, -2.86], ["Se", 2.86, -0.02, -0.03], ["Se", -0.03, -0.02, 2.87], ["Se", 0.0, -2.88, 0.0], ["Zn", -1.42, 4.23, 1.43], ["Zn", 1.43, 4.23, -1.42], ["Zn", -4.24, -1.44, -1.41], ["Zn", -1.41, -1.44, -4.24], ["Zn", -4.24, 1.4, 1.44], ["Zn", 4.24, -1.44, 1.41]]}}}, "notes": {"on all the methods": ["Charges from +6 to 0 were calculated, in a supercell of 54 atoms whose images lie 12.0 Å apart. There, at one mean-value k-point, away from Γ, VASP relaxed 85 defect structures with PBEsol, and then, with r²SCAN, the best at each charge that the defect held. A relaxation stops, often at its first step in the second functional, once it is predicted to gain under 4 meV more in the first or 8 meV in the second (16 after its first step), and that gain is counted. One that runs out of steps may have up to 50 meV left. The size correction (after Kumagai and Oba) uses a static permittivity of 9.5. Of the structures in PBEsol, 48 began from random places, at charges of +3, +2, +1 and 0. Where PBEsol left other forms near the best there, the lowest few were relaxed in r²SCAN too. Last, three in PBEsol began from the best structure of a nearby charge. That stage found no clearly lower state that is counted.", "Only its likeliest places and some random ones were calculated, so a lower one may have been missed.", "A guest that takes a host atom's site, and leaves that atom between the others, can count as this defect too, but the search often misses such forms. The values aren't compared with those of the two as separate defects, which may cost less.", "Only the nearest neighbours are listed, so longer bonds may be left out.", "Every value leaves out spin–orbit coupling, which in r²SCAN narrows the host's gap by 0.12 eV (7%).", "The host was relaxed with its symmetry kept. On a coarser k-mesh that both codes took, VASP's gap with the supercell's PAW files differs from our DFT code's in HSE06 by −0.020 eV (−0.8%), and in DD-RSH-CAM by −0.033 eV (−1.1%).", "DD-RSH-CAM's share of exact exchange comes from the electronic permittivity in r²SCAN, and wasn't made self-consistent. Fitted to the screening in the random-phase approximation on r²SCAN's bands, its inverse range is 1.23 Å⁻¹.", "The search can still miss a lower structure. In 91 settled defects of a random sample, twelve further random starting structures at each charge that they held lowered the least energy at some Fermi level by over 0.1 eV in 11, in r²SCAN's first supercell. The median of those falls was 0.4 eV (17% of the gap), and the largest 1.9 eV. Counting unstable charges too, 27 of 424 states fell by over 0.1 eV. This record's values include no such further random structures.", "To scale any error here, 0.1 eV is 4.1% of this crystal's gap in HSE06. The tests and other runs of ours that the methods' notes cite mostly used earlier builds of the programs."], "on r²SCAN": ["At a charge of +4, HSE06's search found another spin lower, by up to 0.55 eV. That may not have been run or counted in r²SCAN, so its energy there may be too high, and a level wrong or missing.", "Aligned by the mean electrostatic potential, HSE06's valence-band top lies 0.34 eV below r²SCAN's, and its conduction-band bottom 0.22 eV above r²SCAN's, whose gap is 1.86 eV with the supercell's settings. Unless it is said below, a deep level stays put while those edges move, so its depth changes by that edge's shift.", "With r²SCAN, VASP also relaxed the states that are stable or nearly so in a larger supercell, of 128 atoms whose images lie 16.0 Å apart, and corrected them likewise. That changed their energies by −0.09 eV at +3, −0.02 eV at +2, +0.01 eV at +1 and +0.01 eV at 0. The results include those changes, while the structures and the relaxation that follows a capture are the first cell's. Any other charge takes the change of the nearest one that was repeated. Counting from the valence-band top, the first cell alone gave (+3/+2) at 0.55 eV; (+2/+1) at 1.28 eV; (+1/0) at 2.06 eV.", "At a charge of +3, with three unpaired electrons and 91% of the atoms' spin on one Mo, it has 4 Zn at 2.75 Å and 6 Se at 2.76 Å. At a charge of +2, with two unpaired electrons and 89% of the atoms' spin on one Mo, it has 4 Zn at 2.61 to 2.76 Å and 6 Se at 2.77 to 2.86 Å. At a charge of +1, with one unpaired electron and 87% of the atoms' spin on one Mo, it has 4 Zn at 2.57 to 2.74 Å and 6 Se at 2.77 to 2.87 Å. At a charge of 0, it has 4 Zn at 2.57 to 2.62 Å and 6 Se at 2.86 Å.", "At a charge of +1 the defect can capture a hole from the valence-band top, which frees 1.31 eV. The atoms then move, by 2.2 amu^½ Å in mass-weighted distance, and give 0.30 eV to phonons, so the emission peaks at 1.01 eV. Of that relaxation, 0.13 eV is the correction for the cell's size, mostly for the ions' polarisation beyond it. The motion and its forces are only those within the cell. By the forces that set off that motion, the phonons' mean energy is 23 meV, and so the Huang–Rhys factor is 13. That makes the band 0.20 eV wide at half its height in the cold, and 0.30 eV at 300 K. The two states' parabolas cross 0.86 eV up, which is the classical barrier to capture without light. Any error in HSE06's gap passes into these energies. Stiff modes rule the phonons' mean energy, so the Huang–Rhys factor is a lower bound. This isn't the light of a transition within Mo's own d or f shells, which wasn't calculated. In our tests of an earlier version of this method in GaN, emission peaks were 0.15 to 0.9 eV too low, or 4 to 26% of its gap.", "Where Mo has a partly filled d or f shell, its levels are less sure, since r²SCAN misplaces such a shell. No run was made at a negative charge, since the search stops where PBEsol shows no level of the defect's own for more electrons, so such a state isn't ruled out.", "With the Fermi level at the valence-band top, the formation energy is 3.09 eV at a charge of +5. By these runs that charge is never stable, and in a larger cell the defect may not keep it.", "No formation energy is given at a charge of +6 or +4, where the spin that lay lowest in PBEsol had some of its charge in a band, so that the one that was kept may be an excited state.", "The size correction reaches 2.2 eV in the first supercell, so the energy at a charge of +3 is less sure. HSE06 often makes so wide a gap too narrow, by a few tenths of an eV or, in the widest, by over 2 eV, so levels may lie further from one edge or both than is given, and one just inside the true gap may be missed. The edges' error also passes into the formation energies of charged states, and of those with a shallow or localised carrier.", "The chemical potentials rest on energies at 0 K in r²SCAN, by our DFT code, of the elements, the host and any competing phases, each relaxed within its symmetry and searched for lower magnetic states in small cells. Those phases were picked from lists of known and predicted crystals by earlier calculations and learned potentials' estimates, so one may have been missed. Unmeasured cells that seem to be only the host with a little of the guest weren't counted."], "on HSE06": ["Our DFT code then relaxed the perfect cell and ten of the defect's structures in HSE06, on the same lattice. The perfect cell's atoms hardly moved. The valence-band top is the perfect cell's highest level, moved by HSE06's step from its k-point to the true top, and the gap of 2.4 eV is HSE06's by our DFT code.", "At each structure's end our DFT code searched for a lower electronic state, with the net spin free. The atoms were held in that search, so it can miss a state that is lower only once they have moved. At a charge of +4 the state that counts is that search's, with two unpaired electrons, and lies 0.55 eV below the state with no net spin from which the search began, which is part of its gain on relaxing.", "With r²SCAN, VASP also relaxed the states that are stable or nearly so in a larger supercell, of 128 atoms whose images lie 16.0 Å apart, and corrected them likewise. That changed their energies by −0.09 eV at +3, −0.02 eV at +2, +0.01 eV at +1 and +0.01 eV at 0. HSE06 wasn't run in that cell, and its energies at those charges are given the same changes. Any other charge takes the change of the nearest one that was repeated.", "As the Fermi level rises through the gap, the defect's charge goes from +3 to +2, then +1, then 0. (+3/+2) lies 0.57 eV above the valence-band top and 1.85 eV below the conduction-band bottom. (+2/+1) lies 1.36 eV above the valence-band top and 1.06 eV below the conduction-band bottom. (+1/0) lies 2.17 eV above the valence-band top and 0.25 eV below the conduction-band bottom. No negative state was found to be stable in the gap.", "Counting from the valence-band top, the study from r²SCAN's energies, in the same gap, has (+3/+2) at 0.62 eV; (+2/+1) at 1.31 eV; (+1/0) at 2.06 eV.", "At a charge of +3, with three unpaired electrons and 79% of the atoms' spin on one Mo, it has 6 Se at 2.73 Å and 4 Zn at 2.77 Å. At a charge of +2, with two unpaired electrons and 79% of the atoms' spin on one Mo, it has 4 Zn at 2.62 to 2.77 Å and 6 Se at 2.75 to 2.82 Å. At a charge of +1, with one unpaired electron and 79% of the atoms' spin on one Mo, it has 4 Zn at 2.59 to 2.75 Å and 6 Se at 2.75 to 2.83 Å. At a charge of 0, it has 4 Zn at 2.58 to 2.63 Å and 6 Se at 2.84 Å.", "The defect's own relaxation in HSE06 gained 0.02 eV at +6, 0.02 eV at +5, 0.59 eV at +4, 0.03 eV at +3, 0.03 eV at +2, 0.03 eV at +1 and 0.02 eV at 0.", "At a charge of +1 the defect can capture a hole from the valence-band top, which frees 1.36 eV. The atoms then move, by 2.2 amu^½ Å in mass-weighted distance, and give 0.29 eV to phonons, so the emission peaks at 1.07 eV. Of that relaxation, 0.12 eV is the correction for the cell's size, mostly for the ions' polarisation beyond it. The motion and its forces are only those within the cell. By the forces that set off that motion, the phonons' mean energy is 24 meV, and so the Huang–Rhys factor is 12. That makes the band 0.20 eV wide at half its height in the cold, and 0.30 eV at 300 K. The two states' parabolas cross 1.00 eV up, which is the classical barrier to capture without light. Any error in HSE06's gap passes into these energies. Stiff modes rule the phonons' mean energy, so the Huang–Rhys factor is a lower bound. This isn't the light of a transition within Mo's own d or f shells, which wasn't calculated. This hybrid's light, as it's calculated here, wasn't checked against measurement.", "Where Mo has a partly filled d or f shell, its levels are less sure, since its starting structures and spins come from semilocal functionals, and a hybrid too can misplace such a shell. No run was made at a negative charge, since the search stops where PBEsol shows no level of the defect's own for more electrons, so such a state isn't ruled out.", "HSE06 often makes so wide a gap too narrow, by a few tenths of an eV or, in the widest, by over 2 eV, so levels may lie further from one edge or both than is given, and one just inside the true gap may be missed."], "on DD-RSH-CAM": ["Our DFT code then relaxed the perfect cell and ten of the defect's structures in DD-RSH-CAM, on the same lattice. The perfect cell's atoms hardly moved. The valence-band top is the perfect cell's highest level, moved by DD-RSH-CAM's step from its k-point to the true top, and the gap of 3.1 eV is DD-RSH-CAM's by our DFT code. DD-RSH-CAM's share of exact exchange falls from 100% at short range to 16% at long range, which is the inverse of the crystal's electronic permittivity, and is half way between at 0.4 Å.", "At each structure's end our DFT code searched for a lower electronic state, with the net spin free. The atoms were held in that search, so it can miss a state that is lower only once they have moved. At a charge of +4 it found a state 0.34 eV lower, with a net moment of 2.0 μB, which isn't counted, since a carrier is in a band or a wide orbital there, which gains too much by exchange with itself in so small a cell.", "With r²SCAN, VASP also relaxed the states that are stable or nearly so in a larger supercell, of 128 atoms whose images lie 16.0 Å apart, and corrected them likewise. That changed their energies by −0.09 eV at +3, −0.02 eV at +2, +0.01 eV at +1 and +0.01 eV at 0. DD-RSH-CAM wasn't run in that cell, and its energies at those charges are given the same changes. Any other charge takes the change of the nearest one that was repeated.", "As the Fermi level rises through the gap, the defect's charge goes from +3 to +2, then +1, then 0. (+3/+2) lies 0.91 eV above the valence-band top and 2.17 eV below the conduction-band bottom. (+2/+1) lies 1.73 eV above the valence-band top and 1.35 eV below the conduction-band bottom. (+1/0) lies 2.58 eV above the valence-band top and 0.50 eV below the conduction-band bottom. No negative state was found to be stable in the gap.", "Counting from the valence-band top, the study from r²SCAN's energies, in HSE06's gap of 2.4 eV, has (+3/+2) at 0.62 eV; (+2/+1) at 1.31 eV; (+1/0) at 2.06 eV. That puts (+3/+2) 1.80 eV, (+2/+1) 1.11 eV and (+1/0) 0.36 eV below HSE06's conduction-band bottom.", "At a charge of +3, with three unpaired electrons and 82% of the atoms' spin on one Mo, it has 6 Se at 2.72 Å and 4 Zn at 2.78 Å. At a charge of +2, with two unpaired electrons and 81% of the atoms' spin on one Mo, it has 4 Zn at 2.64 to 2.78 Å and 6 Se at 2.74 to 2.80 Å. At a charge of +1, with one unpaired electron and 81% of the atoms' spin on one Mo, it has 4 Zn at 2.60 to 2.75 Å and 6 Se at 2.73 to 2.82 Å. At a charge of 0, it has 4 Zn at 2.59 to 2.63 Å and 6 Se at 2.82 Å.", "The defect's own relaxation in DD-RSH-CAM gained 0.05 eV at +6, 0.04 eV at +5, 0.09 eV at +4, 0.06 eV at +3, 0.06 eV at +2, 0.06 eV at +1 and 0.05 eV at 0.", "At a charge of +1 the defect can capture a hole from the valence-band top, which frees 1.73 eV. The atoms then move, by 2.2 amu^½ Å in mass-weighted distance, and give 0.29 eV to phonons, so the emission peaks at 1.44 eV. Of that relaxation, 0.12 eV is the correction for the cell's size, mostly for the ions' polarisation beyond it. The motion and its forces are only those within the cell. By the forces that set off that motion, the phonons' mean energy is 25 meV, and so the Huang–Rhys factor is 12. That makes the band 0.20 eV wide at half its height in the cold, and 0.30 eV at 300 K. The two states' parabolas cross 1.7 eV up, which is the classical barrier to capture without light. Any error in DD-RSH-CAM's gap passes into these energies. Stiff modes rule the phonons' mean energy, so the Huang–Rhys factor is a lower bound. This isn't the light of a transition within Mo's own d or f shells, which wasn't calculated. This hybrid's light, as it's calculated here, wasn't checked against measurement.", "Where Mo has a partly filled d or f shell, its levels are less sure, since its starting structures and spins come from semilocal functionals, and a hybrid too can misplace such a shell. No run was made at a negative charge, since the search stops where PBEsol shows no level of the defect's own for more electrons, so such a state isn't ruled out."]}, "run_times": ["HSE06 single point, with a search for lower states, in our DFT code, 2 runs (54 to 55 atoms): 165 to 541 s each on 8 vCPUs (AMD EPYC).", "HSE06 relaxation, with a search for lower states, in our DFT code, 11 runs (54 to 55 atoms): 67 to 2,324 s each on 8 vCPUs (AMD EPYC, Intel Xeon).", "HSE06 band edges of the host in our DFT code (2 atoms): 4 s on 16 vCPUs (AMD EPYC).", "DD-RSH-CAM single point, with a search for lower states, in our DFT code, 2 runs (54 to 55 atoms): 207 to 900 s each on 8 vCPUs (AMD EPYC).", "DD-RSH-CAM relaxation, with a search for lower states, in our DFT code, 11 runs (54 to 55 atoms): 143 to 2,138 s each on 8 vCPUs (AMD EPYC, Intel Xeon).", "DD-RSH-CAM band edges of the host in our DFT code (2 atoms): 8 s on 16 vCPUs (AMD EPYC).", "HSE06 single point of a reference in our DFT code (1 atoms): 11 s on 8 vCPUs (AMD EPYC).", "r²SCAN single point, with a search for lower states, in our DFT code, 5 runs (54 to 55 atoms): 35 to 155 s each on 8 vCPUs (AMD EPYC).", "r²SCAN single point of a reference in our DFT code (1 atoms): 4 s on 8 vCPUs (AMD EPYC).", "G₀W₀ of the host in our DFT code (2 atoms): 6 s on 16 vCPUs (AMD EPYC).", "G₀W₀ of a doped supercell in our DFT code (55 atoms): 168 s on 16 vCPUs (Intel Xeon)."]}